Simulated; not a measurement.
{"material": "amorphous SiO₂/largely crystalline HfO₂ with an oxide layer of 75% Pb and 25% Sc", "family": "dipole layers between amorphous silica and largely crystalline hafnia", "design": {"dopant": "Sc", "codopant": "Pb", "share": 75}, "added_cations_1e14_per_cm2": {"Pb": 5.44, "Sc": 1.81}, "method": "Learned potentials made this structure. NEP89 quenched the two films, and PET-MAD relaxed them, and then, with every mass set to 25 u, melted the middle of the stack at 5000 K, held it at 3200 K for 4.5 ps, cooled it to 1400 K in 9 ps and then to 100 K, and relaxed it. r²SCAN at 500 eV (PAW, Γ point, dipole correction) then relaxed it for up to 12 steps, towards 0.12 eV/Å. Atoms tagged 0 stayed where the potentials put them, and those tagged 2 moved as one body. The undoped stacks' and crystalline oxides' values were calculated beforehand in the DFT code, with the same PAW files. A threshold shift is the vacuum step of a blank, which is the same stack with a layer of HfO₂, less this stack's.", "check_against_measurements": "This method missed its check: for six elements, differences between mean shifts were 0.32 V off, where 0.25 was allowed and predicting no change gives 0.44. That supports a large change's direction, and not its size. The other quantities are unchecked. No measured shift was compared for Pb. Measured with Sc alone, in other stacks: −0.05 V for a whole film of its oxide, with fixed charge taken out (Adachi et al., ECS Transactions 11(4), 157, 2007).", "limits": "There is no silicon channel, gate metal or fixed charge, and the layer was put at the interface by hand. The potentials have no explicit long-range electrostatics. PET-MAD's energies favour large dipoles more than r²SCAN's do, so it probably exaggerates differences between layers. The slab's free faces can set its gap. The melt's height is fixed by an assumed volume for each oxide, which the added thickness mostly repeats.", "note": "This is one small glass. Its step scatters from glass to glass by 0.6 to 1.2 V, depending on the layer, so only the mean of many is a prediction. A state's shares are as the DFT code divides it among the atoms, and another division would give other shares.", "zero_of_the_shifts": "The blank only adds HfO₂ to HfO₂, which should shift nothing, yet its vacuum step lies 0.26 ± 0.05 V from that of the stack with no layer, for an unknown cause. So the zero of these shifts is unsure by about that much, and those from the blank were mostly more negative than the measured ones.", "threshold_shift_of_all_cells_V": {"mean": -0.781, "standard_error": 0.069, "cells": 127, "mean_from_the_stack_with_no_layer": -0.507}, "r2SCAN": {"vacuum_step_hafnia_less_silica_eV": -0.887, "slab_gap_eV": 3.821, "highest_filled_state_shares": {"O": 0.78, "Si": 0.0, "Hf": 0.02, "Pb": 0.18, "Sc": 0.01}, "lowest_empty_state_shares": {"O": 0.42, "Si": 0.01, "Hf": 0.06, "Pb": 0.49, "Sc": 0.02}, "threshold_shift_V": -0.403, "largest_force_left_eV_per_angstrom": 0.1, "dopants": {"Pb": {"effective_coordination_number": 3.79, "oxygen_bond_angstrom": 2.384, "share_of_its_oxygens_on_Si": 0.29, "share_of_its_oxygens_on_Hf": 0.76}, "Sc": {"effective_coordination_number": 4.18, "oxygen_bond_angstrom": 2.039, "share_of_its_oxygens_on_Si": 0.44, "share_of_its_oxygens_on_Hf": 0.56}}, "Si_O_Si_bridges": 43, "oxygens_on_one_Si": 10, "O_O_bonds": 0}, "structure_from_the_learned_potentials": {"cell_angstrom": [10.5, 10.5, 30.0], "elements": "O Si O Si O O O Si Si Si Si O O O O O O O Si O O O O O O O O Si Si O O O Si Si Si Si O O O O O Si O Si Si O O Si O O O Si Si Si O O Si O O O O O O O O O O Si Si O O Si O O O Hf Hf O O O O Hf Hf O O Hf O O O Hf Hf O Hf O O O O O O Hf Hf Hf O Hf Hf O O O O O O O O O Hf Hf Hf O O O O Hf Hf O O O Hf O O Hf O Hf Hf O Hf O O O O Hf O O O O O O Pb Pb Sc O O O O O Pb O O Sc Pb Pb Pb", "tags": "00011100100010000111001100100010110000110000111000011111110011111011111012211122112222122111112111222211121111111112222122222211112121212212222211111111111111111", "positions_angstrom": [[5.39, 8.342, 6.108], [2.246, 3.444, 6.192], [2.34, 6.485, 8.176], [2.38, 9.182, 11.635], [9.146, 5.117, 10.905], [6.957, 1.772, 12.425], [1.194, 2.421, 5.474], [0.856, 8.887, 6.69], [8.029, 4.096, 10.277], [4.861, 2.137, 6.806], [2.404, 6.354, 6.547], [0.125, 1.775, 7.799], [9.655, 9.163, 10.655], [1.341, 10.381, 6.253], [5.27, 7.155, 8.424], [6.27, 3.005, 6.818], [5.158, 4.375, 8.667], [3.119, 4.332, 10.137], [2.626, 1.663, 11.212], [5.795, 7.621, 13.221], [3.773, 2.955, 5.899], [7.704, 4.504, 8.702], [9.473, 0.8, 12.193], [4.018, 6.256, 11.561], [3.962, 6.274, 6.178], [1.108, 8.76, 8.288], [2.317, 8.121, 10.431], [6.443, 4.4, 7.671], [5.823, 9.786, 6.722], [7.312, 9.922, 6.133], [7.52, 0.041, 10.577], [1.628, 7.661, 5.952], [4.674, 7.635, 12.063], [7.148, 3.335, 12.89], [0.986, 2.712, 8.779], [5.941, 8.342, 9.279], [6.418, 5.698, 6.679], [5.719, 9.681, 8.35], [3.422, 8.499, 12.674], [0.982, 9.429, 12.415], [4.353, 1.982, 8.358], [0.433, 1.247, 6.296], [5.031, 0.62, 6.248], [8.786, 10.09, 6.686], [9.89, 9.672, 12.201], [5.298, 8.384, 10.75], [4.318, 6.775, 15.804], [1.553, 7.498, 9.19], [9.752, 8.802, 6.422], [9.444, 0.815, 5.834], [1.853, 4.984, 5.857], [2.963, 5.007, 11.643], [0.182, 5.216, 10.389], [6.729, 0.185, 19.36], [3.002, 0.083, 11.242], [3.269, 4.357, 13.069], [8.088, 1.303, 11.388], [4.117, 2.298, 10.832], [0.121, 3.906, 9.427], [8.699, 10.322, 8.301], [7.557, 8.173, 9.431], [6.099, 3.72, 14.043], [3.352, 2.147, 15.36], [0.266, 6.635, 9.634], [1.68, 1.808, 9.886], [2.088, 3.343, 7.791], [1.305, 5.272, 11.569], [8.413, 9.531, 9.672], [4.193, 3.253, 9.459], [6.889, 4.222, 11.471], [8.469, 2.517, 10.369], [5.295, 6.881, 6.822], [0.855, 7.341, 20.87], [7.781, 0.599, 24.522], [7.452, 9.349, 22.708], [9.491, 5.922, 20.316], [5.844, 7.883, 15.409], [0.774, 2.428, 18.291], [10.221, 0.604, 24.471], [4.924, 9.355, 22.512], [6.112, 7.635, 20.822], [1.896, 9.05, 17.896], [1.09, 4.099, 22.997], [2.53, 4.098, 24.524], [4.971, 7.604, 24.47], [8.926, 5.849, 24.097], [5.539, 9.633, 19.002], [7.78, 4.099, 24.526], [2.203, 2.349, 22.709], [7.202, 7.752, 18.905], [4.022, 5.622, 17.406], [8.846, 7.845, 20.375], [5.183, 5.764, 20.372], [1.102, 8.665, 15.983], [2.53, 0.598, 24.523], [9.048, 1.184, 20.311], [3.681, 4.854, 19.396], [5.234, 4.285, 16.519], [7.453, 2.35, 22.71], [3.675, 5.848, 24.098], [3.676, 9.347, 24.097], [6.34, 4.1, 22.998], [6.446, 0.663, 20.903], [7.518, 2.556, 20.41], [4.337, 8.934, 20.546], [2.202, 9.349, 22.709], [2.89, 9.62, 19.528], [0.137, 9.417, 18.583], [5.427, 6.615, 18.549], [7.398, 6.446, 14.951], [1.156, 4.217, 20.851], [6.846, 1.668, 18.695], [6.272, 4.103, 20.872], [3.576, 7.131, 20.658], [0.25, 2.424, 20.205], [1.089, 0.599, 22.998], [8.926, 2.35, 24.099], [10.221, 4.104, 24.467], [10.175, 2.356, 22.513], [9.073, 3.778, 20.31], [7.781, 7.599, 24.523], [1.09, 7.599, 22.995], [8.926, 9.349, 24.098], [2.53, 7.598, 24.521], [10.174, 9.358, 22.511], [10.174, 5.858, 22.512], [1.97, 5.971, 19.937], [0.887, 0.601, 20.888], [7.059, 8.175, 16.968], [1.556, 2.382, 16.447], [2.203, 5.848, 22.709], [9.798, 9.707, 20.337], [6.34, 7.599, 22.997], [4.904, 9.65, 15.472], [6.339, 0.598, 22.997], [2.529, 4.394, 16.628], [7.453, 5.848, 22.711], [10.221, 7.604, 24.468], [0.443, 1.078, 15.132], [3.675, 2.348, 24.099], [4.925, 2.355, 22.515], [4.97, 4.103, 24.47], [4.971, 0.601, 24.469], [4.924, 5.858, 22.513], [2.5, 0.319, 17.001], [7.907, 5.909, 19.079], [2.574, 10.133, 14.699], [0.694, 5.774, 16.489], [0.084, 2.502, 13.668], [9.102, 8.937, 13.384], [1.725, 2.098, 12.474], [0.256, 5.703, 18.806], [0.484, 3.609, 15.248], [8.694, 3.443, 13.39], [9.655, 9.706, 15.82], [2.434, 6.994, 18.068], [8.012, 9.746, 19.117], [4.121, 3.864, 14.773], [8.002, 6.843, 12.884], [4.75, 0.899, 16.829], [7.4, 4.473, 15.965]]}, "structure_after_r2SCAN": {"cell_angstrom": [10.5, 10.5, 30.0], "elements": "O Si O Si O O O Si Si Si Si O O O O O O O Si O O O O O O O O Si Si O O O Si Si Si Si O O O O O Si O Si Si O O Si O O O Si Si Si O O Si O O O O O O O O O O Si Si O O Si O O O Hf Hf O O O O Hf Hf O O Hf O O O Hf Hf O Hf O O O O O O Hf Hf Hf O Hf Hf O O O O O O O O O Hf Hf Hf O O O O Hf Hf O O O Hf O O Hf O Hf Hf O Hf O O O O Hf O O O O O O Pb Pb Sc O O O O O Pb O O Sc Pb Pb Pb", "tags": "00011100100010000111001100100010110000110000111000011111110011111011111012211122112222122111112111222211121111111112222122222211112121212212222211111111111111111", "positions_angstrom": [[5.39, 8.342, 6.108], [2.246, 3.444, 6.192], [2.34, 6.485, 8.176], [2.395, 9.172, 11.63], [9.156, 5.112, 10.884], [7.012, 1.783, 12.442], [1.194, 2.421, 5.474], [0.856, 8.887, 6.69], [8.044, 4.085, 10.26], [4.861, 2.137, 6.806], [2.404, 6.354, 6.547], [0.125, 1.775, 7.799], [9.681, 9.165, 10.624], [1.341, 10.381, 6.253], [5.27, 7.155, 8.424], [6.27, 3.005, 6.818], [5.158, 4.375, 8.667], [3.125, 4.328, 10.1], [2.663, 1.652, 11.183], [5.891, 7.663, 13.102], [3.773, 2.955, 5.899], [7.704, 4.504, 8.702], [9.519, 0.809, 12.148], [4.068, 6.278, 11.48], [3.962, 6.274, 6.178], [1.108, 8.76, 8.288], [2.308, 8.102, 10.439], [6.443, 4.4, 7.671], [5.823, 9.786, 6.722], [7.312, 9.922, 6.133], [7.533, 0.038, 10.587], [1.628, 7.661, 5.952], [4.702, 7.655, 12.018], [7.204, 3.362, 12.856], [0.986, 2.712, 8.779], [5.941, 8.342, 9.279], [6.418, 5.698, 6.679], [5.719, 9.681, 8.35], [3.441, 8.481, 12.662], [0.997, 9.43, 12.402], [4.353, 1.982, 8.358], [0.433, 1.247, 6.296], [5.031, 0.62, 6.248], [8.786, 10.09, 6.686], [9.91, 9.68, 12.169], [5.257, 8.452, 10.713], [4.487, 6.99, 15.627], [1.553, 7.498, 9.19], [9.752, 8.802, 6.422], [9.444, 0.815, 5.834], [1.853, 4.984, 5.857], [2.995, 5.044, 11.579], [0.187, 5.229, 10.367], [6.9, 0.416, 19.098], [3.014, 0.066, 11.203], [3.314, 4.407, 12.994], [8.117, 1.305, 11.383], [4.147, 2.3, 10.817], [0.121, 3.906, 9.427], [8.699, 10.322, 8.301], [7.554, 8.174, 9.44], [6.192, 3.792, 14.009], [3.499, 2.312, 15.186], [0.25, 6.64, 9.6], [1.702, 1.807, 9.869], [2.088, 3.343, 7.791], [1.332, 5.304, 11.522], [8.418, 9.53, 9.674], [4.206, 3.249, 9.451], [6.897, 4.213, 11.433], [8.478, 2.506, 10.341], [5.295, 6.881, 6.822], [1.051, 7.6, 20.614], [7.966, 0.837, 24.262], [7.638, 9.587, 22.448], [9.672, 6.124, 20.045], [6.032, 8.06, 15.222], [0.966, 2.644, 18.094], [10.407, 0.842, 24.211], [5.11, 9.593, 22.252], [6.316, 7.877, 20.569], [2.078, 9.259, 17.697], [1.276, 4.337, 22.737], [2.715, 4.335, 24.264], [5.156, 7.841, 24.21], [9.112, 6.087, 23.837], [5.727, 9.853, 18.711], [7.966, 4.337, 24.266], [2.389, 2.587, 22.449], [7.41, 7.982, 18.655], [4.195, 5.843, 17.221], [9.045, 8.061, 20.097], [5.384, 6.004, 20.131], [1.28, 8.831, 15.805], [2.716, 0.836, 24.263], [9.229, 1.416, 20.084], [3.87, 5.091, 19.199], [5.399, 4.467, 16.437], [7.638, 2.588, 22.45], [3.861, 6.086, 23.838], [3.862, 9.585, 23.837], [6.526, 4.338, 22.738], [6.6, 0.88, 20.637], [7.697, 2.784, 20.16], [4.539, 9.176, 20.29], [2.388, 9.587, 22.449], [3.068, 9.847, 19.315], [0.293, 9.669, 18.312], [5.618, 6.873, 18.307], [7.498, 6.49, 14.858], [1.323, 4.459, 20.602], [7.041, 1.901, 18.439], [6.479, 4.347, 20.617], [3.782, 7.379, 20.423], [0.426, 2.651, 19.99], [1.275, 0.837, 22.738], [9.112, 2.587, 23.839], [10.407, 4.342, 24.207], [10.361, 2.594, 22.253], [9.253, 4.001, 20.037], [7.967, 7.837, 24.263], [1.276, 7.837, 22.735], [9.111, 9.587, 23.838], [2.716, 7.835, 24.261], [10.36, 9.596, 22.252], [10.36, 6.096, 22.252], [2.163, 6.216, 19.724], [1.066, 0.821, 20.634], [7.333, 8.416, 16.714], [1.716, 2.578, 16.26], [2.388, 6.085, 22.449], [9.975, 9.94, 20.095], [6.526, 7.837, 22.737], [5.097, 9.826, 15.24], [6.525, 0.836, 22.737], [2.718, 4.615, 16.38], [7.639, 6.086, 22.451], [10.407, 7.842, 24.208], [0.586, 1.244, 15.055], [3.861, 2.586, 23.839], [5.111, 2.592, 22.255], [5.156, 4.341, 24.21], [5.157, 0.838, 24.209], [5.11, 6.095, 22.254], [2.719, 0.493, 16.811], [8.09, 6.119, 18.807], [2.733, 10.355, 14.524], [0.886, 6.033, 16.231], [0.147, 2.609, 13.589], [9.085, 8.958, 13.329], [1.785, 2.111, 12.441], [0.452, 5.942, 18.553], [0.609, 3.784, 15.085], [8.758, 3.489, 13.305], [9.804, 9.864, 15.809], [2.616, 7.21, 17.863], [8.194, 9.984, 18.895], [4.239, 4.047, 14.691], [8.106, 6.858, 12.804], [4.979, 1.09, 16.582], [7.558, 4.55, 15.915]]}, "run_times": ["melt and quench of 2 cells with the learned potential PET-MAD, 64 runs (161 atoms): 2,574 to 8,389 s each on 4 vCPUs (AMD EPYC, Intel Xeon).", "r²SCAN relaxation, 128 runs (161 atoms): 114 to 1,259 s each on 16 vCPUs (AMD EPYC, Intel Xeon).", "HSE06 single point, 4 runs (161 atoms): 429 to 962 s each on 16 vCPUs (AMD EPYC, Intel Xeon)."]}